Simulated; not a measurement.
{"material": "amorphous Si₆₃Mg₂₄B₁₃ oxide", "nominal_atomic_percent": {"B": 4.82, "Mg": 8.91, "O": 62.89, "Si": 23.38}, "how_its_cells_were_made": "The learned potential PET-MAD-S 1.6 cooled 6 melts of about 99 atoms (starting temperature 4100 to 4500 K) at 110 to 120 K/ps, with its pressure corrected to DFT's, to 45% of their starting temperature, and then to 300 K in a few ps. VASP, in r²SCAN+rVV10 without spin, then relaxed each glass's atoms and volume at 0 K. Springs kept the hot anions from pairing. So fast a quench leaves more disorder than a real glass has, and the composition may really crystallise or unmix.", "cell": "Number 4 of 6. One cell's values scatter about the glass's.", "atoms_in_the_cell": {"B": 6, "Mg": 8, "O": 63, "Si": 23}, "structure": {"method": "A learned potential's quench, last relaxed in r²SCAN+rVV10 by our DFT code.", "cubic_cell_side_angstrom": 11.012, "positions_angstrom": {"B": [[8.18, 9.44, 2.16], [5.15, 6.0, 5.25], [8.93, 5.5, 4.23], [4.48, 0.03, 10.85], [9.19, 5.05, 0.85], [6.77, 0.24, 0.82]], "Mg": [[6.77, 1.87, 7.03], [4.97, 4.47, 9.51], [6.09, 2.88, 1.39], [9.09, 1.23, 1.1], [3.36, 2.34, 7.25], [8.24, 0.26, 4.48], [8.82, 8.35, 4.82], [3.75, 4.62, 1.22]], "O": [[1.78, 5.9, 8.26], [8.0, 5.03, 1.52], [2.12, 2.5, 5.88], [4.97, 9.59, 7.24], [3.26, 0.32, 2.73], [1.64, 6.36, 3.78], [4.36, 8.88, 2.89], [3.93, 6.2, 2.63], [8.63, 4.15, 4.36], [9.8, 6.2, 0.53], [1.65, 2.17, 1.78], [6.0, 5.33, 6.03], [3.29, 5.29, 10.46], [4.94, 1.25, 6.84], [4.27, 10.53, 4.96], [6.18, 7.06, 1.93], [7.28, 6.69, 10.69], [9.51, 9.97, 8.66], [6.22, 3.51, 8.04], [7.15, 1.5, 0.51], [1.72, 7.6, 6.18], [8.36, 7.31, 8.37], [6.09, 5.99, 8.53], [5.45, 10.84, 0.79], [3.24, 0.5, 0.16], [7.97, 9.62, 3.46], [5.68, 4.74, 0.49], [2.82, 0.08, 7.32], [7.05, 10.86, 8.2], [10.03, 5.75, 3.37], [0.88, 4.79, 1.88], [6.46, 3.28, 3.15], [4.15, 2.62, 1.3], [2.11, 9.36, 4.21], [0.68, 9.96, 6.4], [0.52, 1.14, 7.85], [5.5, 7.1, 4.5], [4.77, 10.78, 9.54], [8.32, 6.51, 4.83], [8.9, 1.19, 7.34], [9.69, 3.86, 0.34], [8.69, 1.69, 3.03], [7.45, 1.9, 5.22], [10.69, 8.42, 4.53], [2.85, 4.03, 3.21], [0.43, 7.49, 1.83], [8.91, 8.37, 1.7], [1.03, 10.03, 9.11], [7.77, 10.38, 1.21], [10.51, 8.57, 10.6], [1.05, 3.96, 9.93], [9.87, 2.76, 9.05], [3.35, 3.73, 8.54], [8.29, 4.98, 7.28], [9.98, 5.35, 9.18], [0.46, 3.21, 4.0], [10.27, 0.22, 10.93], [8.46, 9.96, 6.08], [3.85, 5.54, 5.18], [10.51, 6.6, 7.0], [6.22, 8.58, 9.3], [10.53, 3.08, 6.47], [1.19, 4.96, 5.88]], "Si": [[1.36, 3.46, 2.71], [3.46, 10.02, 3.66], [3.1, 1.4, 1.53], [0.41, 6.16, 2.75], [10.45, 3.99, 9.89], [2.32, 4.75, 9.29], [7.79, 2.83, 3.9], [5.77, 9.94, 8.6], [4.24, 10.86, 6.52], [6.69, 4.9, 7.39], [7.0, 7.19, 9.21], [1.0, 8.79, 5.27], [10.24, 2.05, 7.66], [5.01, 7.41, 2.99], [8.56, 10.59, 7.54], [1.27, 10.73, 7.67], [6.74, 5.89, 0.96], [9.32, 6.06, 7.91], [1.09, 6.27, 6.83], [0.86, 3.39, 5.58], [10.14, 7.74, 0.89], [10.59, 10.06, 9.92], [3.0, 5.53, 3.83]]}}, "density": {"method": "The volume that VASP's r²SCAN+rVV10 gave after the learned potential's quench.", "known_error": "It was 4% from the measured density (root mean square) in 45 oxide glasses and dense films.", "g_per_cm3": 2.38}, "thermal_conductivity": {"method": "Calculated by the harmonic theory of Allen and Feldman, in r²SCAN+rVV10 without spin, by our plane-wave PAW DFT code. That relaxed the cell's atoms again at its volume, to 0.003 eV/Å, and found its force constants by perturbation theory, at 500 eV and Γ. They were interpolated to 4×4×4 wavevectors, with the long-ranged forces of the Born charges. A mode's diffusivity sums its couplings to the others by the heat flux, and we gave that sum's delta function a Gaussian's standard deviation of 1.5 meV, which is four spacings of the lower half of the modes. The modes have Bose–Einstein statistics, and the structure is frozen at every temperature. Anharmonicity, the long free paths of sound waves, any electrons' heat and a film's interfaces are left out.", "known_error": "It usually reads low, and it failed its check on films. For about 55 bulk oxide glasses at room temperature, it gave a median 0.8 of the measured value, and 0.65 to 1.1 for eight in ten. About a quarter of those were measured as diffusivities, which we multiplied by our own heat capacities. For 19 oxide and nitride films the median was 0.8 too, but that range was 0.5 to 1.6, and it predicted the changes between one laboratory's films no better than assuming none. In–Zn and In–Ga–Zn oxides read 0.45 to 0.75, and no oxide of Hf or Zr could be checked. Other temperatures are nearly unchecked, and the cold values can be much lower still, as Si₃N₄'s was at 100 K.", "at_300_k_w_per_m_k": 0.886, "along_x_y_and_z_at_300_k_w_per_m_k": [0.866, 0.935, 0.858], "by_temperature_w_per_m_k": {"100 K": 0.442, "150 K": 0.616, "200 K": 0.737, "250 K": 0.823, "300 K": 0.886, "400 K": 0.972, "500 K": 1.03, "600 K": 1.06}}, "dielectric_response": {"method": "Perturbation theory in r²SCAN+rVV10 by our DFT code, on a shifted 2×2×2 mesh, with the ions' part from the harmonic modes at Γ. One soft mode can dominate that part in a cell.", "known_error": "These weren't themselves checked against measurements. In 356 oxide cells both constants were a median 2% above those of a method in VASP, whose static constant erred by about 25% against measured oxides. That one was 1.6 to 1.8 times too high for five of nine films with much La or Zr, and only 0.4 to 0.6 of the four highest measured constants, those of Nb₂O₅, SrTa₂O₆, LaLuO₃ and a bismuth borate.", "electronic_dielectric_constant": 2.31, "static_dielectric_constant": 4.91, "mean_born_charges_e": {"B": 2.22, "Mg": 1.97, "O": -1.63, "Si": 3.19}}, "run_times": ["r²SCAN+rVV10 relaxation, perturbation theory with a field and Allen–Feldman sums in our DFT code (100 atoms): 400 s on 16 vCPUs (AMD EPYC)."]}